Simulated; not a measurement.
{"formula": "C20H20CoN6O10", "space_group": "P-1", "property": "magnetic ground state among collinear orders", "method": {"name": "r²SCAN+rVV10", "program": "dft", "known_error": "On insulators without a U in our tests, it told rightly whether a magnet has a net moment or is an antiferromagnet in 124 of 135, missed measured ordered moments by 0.4 μB on average, and gave an order to 9 of 22 that really have none. Its competing phases and elements may have used any of our builds. Put on one zero, their energies agreed within 0.13 meV per atom in nine of ten, but about one magnetic run in fifty ended in another state."}, "notes": ["The moments are spins alone, and a site's is that within a sphere whose radius is about 0.4 of its atom's shortest bond.", "Without a U, the gap in r²SCAN+rVV10 of a compound with moments on an open d shell can be several times too narrow."], "caution": "Some of these results are doubtful; see the notes after them.", "structure": {"cell": {"a": 5.573, "b": 7.725, "c": 12.499, "alpha": 78.4, "beta": 89.89, "gamma": 88.98}, "sites": [["Co", "1a", 0, 0, 0], ["C", "2i", 0.0594, 0.6195, 0.1254], ["C", "2i", 0.1756, 0.9978, 0.2297], ["C", "2i", 0.2167, 0.894, 0.43], ["C", "2i", 0.2853, 0.5083, 0.8882], ["C", "2i", 0.2986, 0.3365, 0.9426], ["C", "2i", 0.312, 0.8958, 0.3265], ["C", "2i", 0.3344, 0.8085, 0.5236], ["C", "2i", 0.3527, 0.2838, 0.591], ["C", "2i", 0.4491, 0.2769, 0.4891], ["C", "2i", 0.4743, 0.1967, 0.6836], ["O", "2i", 0.0055, 0.9137, 0.7508], ["O", "2i", 0.133, 0.4457, 0.4029], ["O", "2i", 0.248, 0.9864, 0.135], ["O", "2i", 0.2894, 0.9121, 0.9157], ["O", "2i", 0.389, 0.3372, 0.3024], ["N", "2i", 0.0579, 0.5333, 0.846], ["N", "2i", 0.0816, 0.2578, 0.9339], ["N", "2i", 0.3148, 0.3597, 0.3914], ["H", "2i", 0.0099, 0.3509, 0.1979], ["H", "2i", 0.0473, 0.9623, 0.434], ["H", "2i", 0.2422, 0.6368, 0.1484], ["H", "2i", 0.1856, 0.3549, 0.5965], ["H", "2i", 0.2058, 0.9051, 0.8465], ["H", "2i", 0.2637, 0.8093, 0.6043], ["H", "2i", 0.4132, 0.6126, 0.8763], ["H", "2i", 0.4475, 0.2648, 0.9866], ["H", "2i", 0.4416, 0.9725, 0.897], ["H", "2i", 0.402, 0.2012, 0.7635]], "relaxed_in": "r²SCAN+rVV10", "starting_structure": "a measured one from the Crystallography Open Database"}, "values": {"magnetic_order": "ferromagnetic", "kind_of_order_is_decided_in_this_method": false, "net_moment_μB_per_formula_unit": 3.0, "magnetisation_T": 0.066, "site_moments_μB": {"Co": 2.58}, "list_of_orders": [{"order": "spins opposed in all of the Co–Co pairs at 5.57 Å, all at 7.73 Å and none at 12.50 Å", "energy_meV_per_magnetic_atom": -0.4}, {"order": "spins opposed in all of the Co–Co pairs at 5.57 Å, all at 7.73 Å and all at 12.50 Å", "energy_meV_per_magnetic_atom": -0.4}, {"order": "spins opposed in all of the Co–Co pairs at 5.57 Å, none at 7.73 Å and all at 12.50 Å", "energy_meV_per_magnetic_atom": -0.4}, {"order": "spins opposed in all of the Co–Co pairs at 5.57 Å, none at 7.73 Å and none at 12.50 Å", "energy_meV_per_magnetic_atom": -0.4}, {"order": "parallel spins", "energy_meV_per_magnetic_atom": 0}]}, "ground_state": {"method": "r²SCAN+rVV10", "program": "dft", "energy_above_hull_meV_per_atom": 295}, "notes_on_the_results": {"notes": ["By their coarse meshes of k-points, the list's energies can be several meV off.", "The lowest orders that were compared lie within 1 meV per magnetic atom of each other, so in this method the crystal would order only below about 10 K, if at all, unless other pairs of spins couple more strongly.", "Its volume ends 6% smaller than in the measured structure from which it began. The calculation leaves out thermal and zero-point expansion.", "The magnetic order is undecided, since the lowest states are too close to rank with confidence. One of them has opposed spins and no net moment, and the values are for another.", "No state is clearly lower than this one, of those found from nine collinear starts. The list's distances and energies, per Co, are from rougher runs with fewer k-points, on the structure relaxed from parallel spins. With the full k-points, and relaxed only where that promised a gain, the best other state lies 0.4 meV per Co lower. That is so slight that parallel spins are shown by convention. The list leaves out further states, from −0.1 up.", "Other spin states of Co were relaxed from the one that is given, of a net 3 μB per Co, with any net moment held. They kept its symmetry, so another distortion could lower them. The state of 1 μB lies 155 meV per Co higher."]}}